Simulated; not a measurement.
{"formula": "CrSe3", "space_group": "P2_1/m", "property": "magnetic ground state among collinear orders", "method": {"name": "r²SCAN+rVV10", "program": "dft", "known_error": "On insulators without a U in our tests, it told rightly whether a magnet has a net moment or is an antiferromagnet in 124 of 135, missed measured ordered moments by 0.4 μB on average, and gave an order to 9 of 22 that really have none. Its competing phases and elements may have used any of our builds. Put on one zero, their energies agreed within 0.13 meV per atom in nine of ten, but about one magnetic run in fifty ended in another state."}, "notes": ["The moments are spins alone, and a site's is that within a sphere whose radius is about 0.4 of its atom's shortest bond.", "A label such as Se1 counts that element's sites, in the structure's order."], "caution": "Some of these results are doubtful; see the notes after them.", "values": {"magnetic_order": "antiferromagnetic", "kind_of_order_is_decided_in_this_method": false, "net_moment_μB_per_formula_unit": 0.0, "site_moments_μB": {"Cr": [2.52, -2.52], "Se1": [0.16, -0.16], "Se2": [0.2, -0.2], "Se3": [0.1, -0.1]}, "list_of_orders": [{"order": "parallel spins", "energy_meV_per_magnetic_atom": 0}, {"order": "the ground state's order (spins opposed in none of the Cr–Cr pairs at 3.47 Å, none at 3.77 Å, none at 5.17 Å and all at 6.62 Å)", "energy_meV_per_magnetic_atom": 0.7}, {"order": "spins opposed in none of the Cr–Cr pairs at 3.47 Å, none at 3.77 Å, all at 5.17 Å and all at 6.62 Å", "energy_meV_per_magnetic_atom": 3.4}, {"order": "spins opposed in none of the Cr–Cr pairs at 3.47 Å, none at 3.77 Å, all at 5.17 Å and none at 6.62 Å", "energy_meV_per_magnetic_atom": 4.2}, {"order": "spins opposed in all of the Cr–Cr pairs at 3.47 Å, half at 3.77 Å, half at 5.17 Å and half at 6.62 Å", "energy_meV_per_magnetic_atom": 52}]}, "structure": {"cell": {"a": 6.919, "b": 3.477, "c": 7.61, "beta": 96.18}, "sites": [["Cr", "2e", 0.2029, 0.25, 0.1419], ["Se", "2e", 0.5377, 0.25, 0.7392], ["Se", "2e", 0.8369, 0.25, 0.0944], ["Se", "2e", 0.8294, 0.25, 0.6175]], "relaxed_in": "r²SCAN+rVV10", "starting_structure": "a calculated one from the Alexandria database"}, "ground_state": {"method": "r²SCAN+rVV10", "program": "dft", "energy_above_hull_meV_per_atom": 106}, "notes_on_the_results": {"notes": ["By their coarse meshes of k-points, the list's energies can be several meV off.", "Another structure of this formula, one built by analogy with a form of CrTe₃, in space group P2_1/c, lies 102 meV per atom below the crystal.", "The magnetic order is undecided, since the lowest states are too close to rank with confidence. One of them has a net moment of 2.0 μB per formula unit, and the values are for another. Spins are parallel out to 6.20 Å, and opposed in all of the Cr–Cr pairs at 6.63 Å and in all at 6.69 Å. The spins form (001) layers 2.1 to 5.4 Å apart, two up and two down.", "This is the lowest state found from 17 collinear starts. The list's distances and energies, per Cr, are from rougher runs with fewer k-points, on the structure relaxed from parallel spins. With the two compared states relaxed and with the full k-points, this state lies 0.6 meV per Cr below parallel spins. The list leaves out further states, from +26 up.", "Calculated moments can open a gap as narrow as this crystal's in one that is really a metal, as r²SCAN's do in TaSe₂, though a real gap may also be wider."]}}